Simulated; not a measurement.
{"formula": "La2NiPdO6", "space_group": "C2/m", "property": "magnetic ordering temperature, exchange couplings and magnons", "method": {"name": "r²SCAN linear response, with a classical Monte Carlo", "program": "The DFT code and UppASD 6.0.2"}, "notes": ["The spins are turned slightly, with all the electrons free to relax, and the energy is mapped on E = −Σ J e·e over pairs of unit vectors, so a positive J favours parallel spins.", "The magnons are from linear spin-wave theory without anisotropy.", "The response leaves out the U with which the crystal was relaxed.", "The Curie–Weiss temperature is much rougher than an ordering temperature, and can have the wrong sign where couplings compete.", "A coupling's neighbours are the number of such pairs that an atom of its first site has, on average.", "With the same couplings, quantum spins S would have mean-field and Curie–Weiss temperatures (S + 1)/S times as large as these classical ones.", "The remaining notes are on the crystal's structure and ground state.", "In our tests on oxides of divalent Mn or Ni, the gap in r²SCAN with a U was mostly too narrow, by up to 1.8 eV.", "r²SCAN+U can choose the wrong magnetic order, or give one to a crystal that really has none."], "structure": {"cell": {"a": 9.669, "b": 5.509, "c": 5.645, "beta": 125.57}, "sites": [["La", "4i", 0.2501, 0, 0.741], ["Ni", "2a", 0, 0, 0], ["Pd", "2d", 0, 0.5, 0.5], ["O", "4i", 0.2521, 0, 0.1645], ["O", "8j", 0.0509, 0.2505, 0.3028]], "relaxed_in": "r²SCAN+U (U = 2.4 eV on Ni)", "starting_structure": "a calculated one from the Alexandria database"}, "values": {"neel_temperature_K": 100, "mean_field_temperature_K": 123, "curie_weiss_temperature_K": -122, "model_keeps_the_order": true, "magnon_bandwidth_meV": 34, "fastest_magnon_speed_km_per_s": 24, "slowest_magnon_speed_km_per_s": 17, "mean_spins_with_what_they_induce_μB": {"Ni": 1.93}, "chief_couplings": [{"pair": "Ni–Ni", "distance_Å": 5.51, "neighbours": 2, "spins": "parallel", "J_meV": 0.5}, {"pair": "Ni–Ni", "distance_Å": 5.57, "neighbours": 4, "spins": "opposed", "J_meV": -0.51}, {"pair": "Ni–Ni", "distance_Å": 5.57, "neighbours": 4, "spins": "parallel", "J_meV": -0.19}, {"pair": "Ni–Ni", "distance_Å": 5.65, "neighbours": 2, "spins": "opposed", "J_meV": -1.76}, {"pair": "Ni–Ni", "distance_Å": 7.87, "neighbours": 2, "spins": "opposed", "J_meV": -3.08}, {"pair": "Ni–Ni", "distance_Å": 7.89, "neighbours": 4, "spins": "opposed", "J_meV": -5.21}]}, "ground_state": {"method": "r²SCAN+U", "program": "dft", "energy_above_hull_meV_per_atom": 9, "magnetic_order": "antiferromagnetic"}, "notes_on_the_results": {"notes": ["In this calculation it is an insulator.", "All of one atom's couplings add up to: Ni +31.7 meV. In such a sum each counts as positive where it favours this order. The model fades them out between 7 and 14 Å, and each sum is of the faded ones, though the chief couplings are given whole. In the model, parallel spins lie 32 meV per spin above this order, with the structure held.", "In the model this order is stable against every small turn, so no spiral, canting or other order lies lower.", "The response is on a k-mesh of 81 points, with a smearing of 0.05 eV.", "For Cr, Mn, Fe and Ni, r²SCAN's couplings are usually too strong (judging by Alaei et al., arXiv:2504.15764). Classical spins order too low, which partly hides that in the temperature.", "The remaining notes are on the crystal's structure and ground state.", "The crystal lies 9 meV per atom above another structure of this formula, one from Alexandria in space group P2_1/c."]}, "run_times": {"this_property": ["r²SCAN single point (20 atoms, 64 k-points, spin-polarised, light settings): 9 s on 16 vCPUs (AMD EPYC).", "r²SCAN single point with exchange couplings (20 atoms, 81 k-points, spin-polarised): 3.1 min on 16 vCPUs (Intel Xeon).", "UppASD, classical Heisenberg Monte Carlo temperature scan with the model's ground state and spin waves (2 spins and 86 couplings per cell, supercells of some thousands of spins): 89 s on 2 vCPUs (AMD EPYC).", "Together these used 56 vCPU-minutes."]}}